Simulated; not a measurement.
{"formula": "RbCu2NiCl8", "space_group": "P-3", "property": "orbital make-up of the electronic states", "method": {"name": "r²SCAN+U+rVV10 (U = 3 eV on Cu and 2.4 eV on Ni), with Löwdin's projections of the states", "program": "our DFT code", "known_error": "In our tests on eleven compounds of Cr to Ni, VASP's U, which acts on other orbitals than our DFT code's, gave the d states 1 to 9 points more of the valence edge, in one made the lowest empty state another band's, and moved the d states' centre up by up to 0.4 eV and the anion's p down by up to 0.6 in the five where those were compared, while another choice of orbitals often changes a share by 10 to 60% of itself."}, "notes": ["Our DFT code projects the states on free atoms' orbitals, made orthogonal by Löwdin's method, and our own script averages over energy, so counts and shares are approximate.", "A shell's centre is the mean energy of the middle 80% of its filled states, over all its element's atoms, and its marks are the means around their 10% and 90% points. Its count includes its share of the bonds, so a formally empty shell has one too.", "Energies are from the Fermi level, and states are counted down to −12 eV, or −17 for Rb 4p and Cl 3p. A shell may have gaps between its marks, so its centre is a mean and needn't be a level. Weight in a distant band can pull a mark far out, and the centre too.", "The U lowers the filled states of the shell that it acts on and raises the empty ones, so these figures depend on its size.", "Densities of states are of both spins, and are converged to about 5%, except beside narrow peaks and in dips. Those at the Fermi level are averaged over about 0.1 eV, so beside a steep edge they take in its tail.", "The empty d shell of Rb isn't projected on, though those of Ca, Sr and Ba are. So the other atoms' figures take in part of that weight, and can read up to about a fifth higher than they would beside one of those three.", "The rest of the states lies in shells that aren't named, such as most elements' outer s, or in no orbital, as between the atoms. Most metals' empty p shells aren't projected on, so their neighbours' counts and shares take in part of that weight.", "These states are calculated without spin–orbit coupling, which would split Rb 4p.", "The remaining notes are on the crystal's structure and ground state.", "r²SCAN+U+rVV10 can choose the wrong magnetic order, or give one to a crystal that really has none."], "caution": "The crystal's structure or ground state is in some doubt; see the notes after the results.", "structure": {"cell": {"a": 6.111, "c": 8.459}, "sites": [["Rb", "1a", 0, 0, 0], ["Cu", "2d", "1/3", "2/3", 0.286], ["Ni", "1b", 0, 0, 0.5], ["Cl", "2d", "1/3", "2/3", 0.0282], ["Cl", "6g", -0.0246, 0.3002, 0.3355]], "relaxed_in": "r²SCAN+U+rVV10 (U = 3 eV on Cu and 2.4 eV on Ni)", "starting_structure": "a calculated one from the Alexandria database"}, "values": {"filled_shells": {"Rb 4p": {"electrons_per_atom": 6.0, "centre_eV": -8.59, "lower_mark_eV": -8.6, "upper_mark_eV": -8.5}, "Cu 3d": {"electrons_per_atom": 9.3, "centre_eV": -3.57, "lower_mark_eV": -4.8, "upper_mark_eV": -1.2}, "Ni 3d": {"electrons_per_atom": 8.3, "centre_eV": -3.3, "lower_mark_eV": -5.2, "upper_mark_eV": -1.4}, "Cl 3p": {"electrons_per_atom": 5.5, "centre_eV": -1.96, "lower_mark_eV": -4.4, "upper_mark_eV": -0.5}}, "states_at_the_fermi_level_per_eV_per_atom": 0.48, "mean_states_per_eV_per_atom_in_ranges_from_the_fermi_level": {"−1.5 to 0 eV": 1.3, "−0.3 to 0 eV": 0.69, "0 to 0.3 eV": 0.27, "0 to 1.5 eV": 0.17}, "shares_at_the_fermi_level_percent": {"Cl 3p": 81, "Cu 3d": 14, "Ni 3d": 4, "the rest": 1}, "states_at_the_fermi_level_per_eV_per_atom_of_its_element": {"Cu 3d": 0.4, "Ni 3d": 0.21, "Cl 3p": 0.58}}, "ground_state": {"method": "r²SCAN+U+rVV10", "program": "our DFT code", "energy_above_hull_meV_per_atom": 132, "magnetic_order": "ferrimagnetic"}, "notes_on_the_results": {"notes": ["Within 1.5 eV of the Fermi level the density of states, per eV and atom and averaged over about 0.1 eV, is highest (1.69) at −0.60 eV. It stays above half of that from −2.18 to −0.23 eV, which reaches beyond those 1.5 eV. Within 1.5 eV of the Fermi level it is lowest (0.000) at the upper end of that range.", "The remaining notes are on the crystal's structure and ground state.", "The electrons with a U may settle in several states, and this is the lowest that a search found in this cell.", "The crystal comes out as a metal with its U, which suits insulators: a U favours moments, and an order of charges or orbitals that would open a gap can be missed."]}, "run_times": {"this_property": ["Our DFT code, r²SCAN+U+rVV10 single point with density of states (12 atoms, 245 k-points, 1,352-point k-mesh for the density of states, spin-polarised): 88 s on 16 vCPUs (Intel Xeon)."]}}